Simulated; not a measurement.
{"material": "amorphous Ge₅₀Si₁₁Sn₉S₃₀", "nominal_atomic_percent": {"Ge": 50.0, "S": 30.0, "Si": 11.0, "Sn": 9.0}, "how_its_cells_were_made": "A learned potential (a NEP) cooled 6 melts of about 100 atoms (starting temperature 1200 K) at 0.7 K/ps, under 0.3 GPa, and another, PET-MAD, annealed them. VASP, in r²SCAN+rVV10 without spin, then relaxed each glass's atoms and volume at 0 K. The melts were cooled under a load, which was chosen to bring six trial glasses near their measured densities. So fast a quench leaves more disorder than a real glass has, and the composition may really crystallise or unmix.", "cell": "Number 6 of 6. One cell's values scatter about the glass's.", "atoms_in_the_cell": {"Ge": 50, "S": 30, "Si": 11, "Sn": 9}, "structure": {"method": "A learned potential's quench, last relaxed in r²SCAN+rVV10 by our DFT code.", "cubic_cell_side_angstrom": 13.276, "positions_angstrom": {"Ge": [[9.97, 2.69, 10.33], [6.2, 13.2, 0.24], [5.93, 9.15, 12.72], [9.04, 7.17, 1.62], [2.65, 6.78, 11.11], [11.81, 5.43, 12.7], [4.91, 6.98, 12.12], [3.38, 4.3, 1.93], [5.61, 8.16, 3.13], [9.89, 1.47, 12.41], [5.09, 11.88, 1.99], [12.86, 12.22, 12.85], [10.12, 8.53, 11.22], [8.13, 5.85, 5.44], [10.44, 10.8, 10.28], [12.7, 4.63, 8.59], [8.76, 12.44, 2.8], [4.8, 1.77, 12.85], [0.58, 8.12, 2.72], [6.75, 6.28, 1.98], [4.58, 9.58, 1.41], [11.37, 4.18, 3.24], [1.04, 10.24, 10.37], [9.29, 11.04, 0.73], [10.79, 12.98, 4.11], [11.62, 8.52, 1.56], [8.44, 8.81, 13.15], [5.3, 5.16, 0.39], [12.55, 12.01, 10.38], [2.96, 13.09, 2.19], [8.54, 3.03, 0.46], [6.94, 9.51, 4.81], [9.74, 6.63, 9.57], [6.59, 6.5, 7.25], [11.99, 1.06, 0.37], [12.11, 7.84, 12.56], [1.92, 11.76, 0.35], [7.8, 1.11, 1.75], [6.85, 12.34, 11.35], [5.83, 8.97, 7.09], [1.21, 8.52, 12.17], [11.13, 4.84, 10.48], [8.55, 7.85, 3.99], [1.9, 12.81, 4.45], [6.62, 11.79, 3.93], [6.67, 4.78, 3.84], [9.21, 12.32, 11.87], [10.12, 4.93, 1.19], [2.09, 9.37, 1.06], [7.51, 3.31, 10.04]], "S": [[1.17, 7.94, 6.22], [5.55, 12.31, 7.57], [1.99, 4.58, 11.33], [3.07, 11.75, 11.62], [9.78, 2.94, 4.2], [0.19, 2.19, 5.62], [0.62, 2.29, 0.04], [13.1, 10.08, 4.03], [10.61, 7.31, 7.56], [4.15, 1.8, 9.12], [11.75, 6.02, 4.62], [4.16, 7.5, 4.73], [8.79, 13.13, 8.05], [13.03, 8.4, 9.38], [6.91, 6.76, 11.01], [11.59, 10.87, 1.05], [13.15, 11.34, 6.92], [1.44, 5.44, 1.41], [6.91, 1.73, 5.74], [2.94, 4.41, 4.22], [0.28, 2.48, 9.17], [7.69, 9.58, 8.63], [9.85, 10.41, 6.19], [12.38, 0.55, 2.62], [4.94, 4.92, 6.97], [10.69, 3.95, 7.4], [3.72, 0.88, 5.36], [2.98, 10.78, 5.14], [2.51, 10.07, 8.65], [2.85, 6.65, 8.87]], "Si": [[11.69, 11.16, 5.36], [9.19, 11.05, 8.22], [10.35, 5.68, 6.19], [0.64, 4.43, 12.98], [6.52, 3.42, 12.41], [4.66, 5.44, 4.94], [5.73, 0.02, 5.66], [1.12, 10.01, 5.73], [7.54, 5.67, 9.29], [1.52, 8.21, 8.29], [3.89, 1.99, 1.76]], "Sn": [[5.45, 10.3, 10.3], [0.5, 2.8, 3.14], [2.69, 1.11, 11.18], [11.03, 1.67, 6.0], [11.48, 0.95, 8.89], [6.56, 0.86, 9.35], [1.64, 3.62, 7.2], [6.1, 2.27, 3.37], [3.06, 13.16, 7.76]]}}, "density": {"method": "The volume that VASP's r²SCAN+rVV10 gave after the learned potential's quench.", "known_error": "It was about 4% under the measured density in 32 chalcogenide glasses and films.", "g_per_cm3": 4.24}, "thermal_conductivity": {"method": "Calculated by the harmonic theory of Allen and Feldman, in r²SCAN+rVV10 without spin, by our plane-wave PAW DFT code. That relaxed the cell's atoms again at its volume, to 0.003 eV/Å, and found its force constants by perturbation theory, at 300 eV and Γ. They were interpolated to 4×4×4 wavevectors. The long-ranged forces of the Born charges are left out in this cell, where the filled and empty levels at that k-point, which may be a defect's, lie within 0.5 eV, and the levels there are smeared by 0.05 eV. A mode's diffusivity sums its couplings to the others by the heat flux, and we gave that sum's delta function a Gaussian's standard deviation of 0.61 meV, which is four spacings of the lower half of the modes. The modes have Bose–Einstein statistics, and the structure is frozen at every temperature. Anharmonicity, the long free paths of sound waves, any electrons' heat and a film's interfaces are left out.", "known_error": "It usually reads low, and it failed its check on changes. For about 35 chalcogenide glasses and films at room temperature, it gave a median of about 0.75 of the measured value, and 0.6 to 1.15 for eight in ten. Most bulk selenides read about 0.7, as did Ge₂Sb₂Te₅, the best-measured film, while one laboratory's films and two Te-rich glasses mostly read high. It followed the changes among bulk Ge–Ga–Se glasses, but among like tellurides it did worse than assuming none. Other temperatures are unchecked, and many such glasses soften or crystallise below 600 K.", "at_300_k_w_per_m_k": 0.274, "along_x_y_and_z_at_300_k_w_per_m_k": [0.253, 0.271, 0.299], "by_temperature_w_per_m_k": {"100 K": 0.227, "150 K": 0.253, "200 K": 0.265, "250 K": 0.271, "300 K": 0.274, "400 K": 0.278, "500 K": 0.28, "600 K": 0.281}}, "run_times": ["r²SCAN+rVV10 relaxation, perturbation theory and Allen–Feldman sums in our DFT code (100 atoms): 601 s on 16 vCPUs (AMD EPYC)."]}